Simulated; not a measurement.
{"material": "amorphous Si₅₇K₃₀B₁₃ oxide", "nominal_atomic_percent": {"B": 5.23, "K": 12.07, "O": 59.76, "Si": 22.94}, "how_its_cells_were_made": "The learned potential PET-MAD-S 1.6 cooled 6 melts of about 102 atoms (starting temperature 4200 to 4400 K) at 120 K/ps, with its pressure corrected to DFT's, to 45% of their starting temperature, and then to 300 K in a few ps. VASP, in r²SCAN+rVV10 without spin, then relaxed each glass's atoms and volume at 0 K. Springs kept the hot anions from pairing. So fast a quench leaves more disorder than a real glass has, and the composition may really crystallise or unmix.", "cell": "Number 4 of 6. One cell's values scatter about the glass's.", "atoms_in_the_cell": {"B": 6, "K": 12, "O": 61, "Si": 23}, "structure": {"method": "A learned potential's quench, last relaxed in r²SCAN+rVV10 by our DFT code.", "cubic_cell_side_angstrom": 11.594, "positions_angstrom": {"B": [[4.04, 10.4, 6.6], [11.14, 10.93, 10.23], [7.58, 6.77, 2.67], [4.03, 4.37, 8.52], [5.24, 0.34, 0.08], [0.07, 9.06, 0.38]], "K": [[7.74, 2.33, 10.36], [11.46, 4.01, 0.46], [4.52, 8.09, 4.56], [0.77, 4.78, 8.43], [9.44, 7.82, 9.77], [6.88, 4.25, 7.1], [3.06, 1.48, 9.14], [0.3, 0.98, 1.17], [6.11, 0.72, 3.43], [5.92, 4.22, 3.65], [1.29, 9.0, 7.27], [5.66, 7.73, 8.08]], "O": [[2.17, 2.29, 0.09], [0.88, 8.28, 11.02], [11.13, 11.17, 6.67], [5.44, 8.39, 1.51], [11.37, 0.7, 10.17], [9.65, 0.97, 8.31], [8.46, 7.2, 1.74], [7.18, 9.04, 5.51], [4.0, 2.6, 2.15], [10.45, 2.74, 3.04], [3.44, 3.81, 4.63], [7.87, 6.72, 6.73], [5.57, 9.28, 10.57], [11.24, 1.95, 5.44], [6.72, 11.58, 6.2], [7.67, 6.93, 4.02], [0.71, 9.34, 1.74], [3.92, 10.62, 5.19], [4.01, 3.86, 7.25], [1.81, 0.4, 5.87], [9.17, 2.81, 0.81], [0.57, 1.68, 7.87], [2.18, 5.39, 6.24], [4.36, 11.57, 7.32], [9.61, 8.26, 5.33], [6.51, 6.1, 2.14], [6.14, 1.83, 8.15], [3.06, 4.16, 9.42], [9.01, 0.61, 2.28], [1.91, 6.41, 3.82], [11.38, 10.36, 11.41], [4.99, 5.22, 9.1], [3.27, 8.65, 0.22], [4.86, 5.8, 5.69], [3.79, 9.21, 7.09], [10.47, 8.25, 0.59], [11.11, 11.16, 3.36], [1.75, 6.55, 1.18], [4.75, 1.59, 11.53], [6.42, 10.75, 8.62], [2.76, 6.43, 10.41], [0.28, 4.35, 4.63], [10.66, 3.24, 9.49], [1.38, 2.22, 3.5], [8.78, 10.24, 7.2], [4.6, 10.91, 0.78], [2.08, 10.87, 3.42], [8.24, 9.81, 10.33], [10.64, 7.32, 3.11], [3.58, 1.41, 4.15], [9.23, 9.54, 2.6], [8.71, 11.07, 4.64], [10.75, 10.24, 9.06], [7.75, 2.7, 3.23], [4.04, 6.29, 2.34], [6.44, 0.08, 11.08], [4.15, 4.15, 0.09], [2.23, 4.24, 2.44], [0.07, 6.75, 5.59], [0.48, 9.03, 4.45], [5.06, 6.38, 11.41]], "Si": [[4.73, 9.32, 0.35], [2.84, 0.09, 4.62], [5.94, 0.37, 7.63], [6.8, 10.34, 10.15], [0.01, 2.83, 4.12], [8.08, 7.62, 5.48], [10.93, 1.79, 9.01], [0.71, 10.05, 3.17], [4.02, 5.31, 10.53], [2.92, 2.84, 3.38], [3.62, 2.67, 0.55], [9.74, 8.13, 2.0], [10.97, 7.84, 4.6], [1.13, 5.66, 5.02], [8.97, 2.32, 2.3], [2.18, 7.49, 11.5], [2.49, 5.8, 2.41], [0.4, 0.93, 6.41], [5.25, 6.76, 1.36], [9.49, 11.02, 3.22], [7.85, 10.48, 5.88], [3.7, 4.77, 5.91], [9.99, 11.04, 7.84]]}}, "density": {"method": "The volume that VASP's r²SCAN+rVV10 gave after the learned potential's quench.", "known_error": "It was 4% from the measured density (root mean square) in 45 oxide glasses and dense films.", "g_per_cm3": 2.3}, "thermal_conductivity": {"method": "Calculated by the harmonic theory of Allen and Feldman, in r²SCAN+rVV10 without spin, by our plane-wave PAW DFT code. That relaxed the cell's atoms again at its volume, to 0.003 eV/Å, and found its force constants by perturbation theory, at 500 eV and Γ. They were interpolated to 4×4×4 wavevectors, with the long-ranged forces of the Born charges. A mode's diffusivity sums its couplings to the others by the heat flux, and we gave that sum's delta function a Gaussian's standard deviation of 1.4 meV, which is four spacings of the lower half of the modes. The modes have Bose–Einstein statistics, and the structure is frozen at every temperature. Anharmonicity, the long free paths of sound waves, any electrons' heat and a film's interfaces are left out.", "known_error": "It usually reads low, and it failed its check on films. For about 55 bulk oxide glasses at room temperature, it gave a median 0.8 of the measured value, and 0.65 to 1.1 for eight in ten. About a quarter of those were measured as diffusivities, which we multiplied by our own heat capacities. For 19 oxide and nitride films the median was 0.8 too, but that range was 0.5 to 1.6, and it predicted the changes between one laboratory's films no better than assuming none. In–Zn and In–Ga–Zn oxides read 0.45 to 0.75, and no oxide of Hf or Zr could be checked. Other temperatures are nearly unchecked, and the cold values can be much lower still, as Si₃N₄'s was at 100 K.", "at_300_k_w_per_m_k": 0.614, "along_x_y_and_z_at_300_k_w_per_m_k": [0.538, 0.634, 0.67], "by_temperature_w_per_m_k": {"100 K": 0.341, "150 K": 0.446, "200 K": 0.519, "250 K": 0.573, "300 K": 0.614, "400 K": 0.672, "500 K": 0.71, "600 K": 0.735}}, "dielectric_response": {"method": "Perturbation theory in r²SCAN+rVV10 by our DFT code, on a shifted 2×2×2 mesh, with the ions' part from the harmonic modes at Γ. One soft mode can dominate that part in a cell.", "known_error": "These weren't themselves checked against measurements. In 356 oxide cells both constants were a median 2% above those of a method in VASP, whose static constant erred by about 25% against measured oxides. That one was 1.6 to 1.8 times too high for five of nine films with much La or Zr, and only 0.4 to 0.6 of the four highest measured constants, those of Nb₂O₅, SrTa₂O₆, LaLuO₃ and a bismuth borate.", "electronic_dielectric_constant": 2.21, "static_dielectric_constant": 6.39, "mean_born_charges_e": {"B": 2.14, "K": 1.18, "O": -1.6, "Si": 3.09}}, "run_times": ["r²SCAN+rVV10 relaxation, perturbation theory with a field and Allen–Feldman sums in our DFT code (102 atoms): 505 s on 16 vCPUs (AMD EPYC)."]}